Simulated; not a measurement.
{"formula": "Sc2MgAg", "space_group": "Fm-3m", "property": "Bader charges", "method": {"name": "r²SCAN, with Bader's analysis of the density", "program": "our DFT code", "known_error": "In our tests on over 100 crystals, our DFT code's and VASP's mean charges of an element differed by 0.01 e in the median, and by about 0.3 e at most, in perchlorates, where our DFT code's match a calculation with all the electrons."}, "notes": ["A Bader charge is not an oxidation state: in a salt it's usually smaller, and in an alloy it also counts how the atoms share the space.", "Our own script averages the atoms' charges, and gives any maximum of the density on a bond between two like atoms of a non-metal or metalloid to those atoms.", "Electrons between the atoms, as in an electride, count as an atom's unless the density has a maximum there."], "caution": "The crystal's structure or ground state is in some doubt; see the notes after the results.", "structure": {"cell": {"a": 6.984}, "sites": [["Sc", "8c", 0.25, 0.25, 0.25], ["Mg", "4a", 0, 0, 0], ["Ag", "4b", 0.5, 0.5, 0.5]], "relaxed_in": "r²SCAN", "starting_structure": "a calculated one from the Alexandria database"}, "values": {"mean_charges_e": {"Sc": 1.32, "Mg": 0.22, "Ag": -2.87}, "mean_basin_volumes_Å3": {"Sc": 14.3, "Mg": 17.0, "Ag": 39.6}}, "ground_state": {"method": "r²SCAN", "program": "our DFT code", "energy_above_hull_meV_per_atom": 45, "magnetic_order": "none"}, "notes_on_the_results": {"notes": ["The remaining notes are on the crystal's structure and ground state.", "Another structure of this formula, one from Alexandria in space group P4/mmm, lies 34 meV per atom below the crystal."]}, "run_times": {"this_property": ["Our DFT code, r²SCAN single point with Bader charges (4 atoms, 14×14×14 k-mesh): 11 s on 4 vCPUs (Intel Xeon)."]}}